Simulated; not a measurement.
{"formula": "PbZrF6", "space_group": "Cmme", "property": "surface energy and band edges", "of": {"face": "(1 1 1)", "termination": "half a plane of F, with F at 1.17 Å, half a plane of F at 1.55 Å and Pb at 1.69 Å beneath it as cut"}, "method": {"name": "r²SCAN on a slab, with HSE06 for the band edges that are marked so", "program": "dft", "known_error": "In our tests on ten faces, ionisation energies were on average 0.4 eV off in HSE06 and 0.8 in r²SCAN, and up to 1.1 and 1.7 too low (MgO), and seven faces' affinities 0.3 and 0.4 eV off on average, and up to 0.9 and 1.2; the surface energy is untested."}, "notes": ["The cut isn't flat, but goes round some atoms.", "The cut breaks 7.2 Pb–F (2.45 to 2.60 Å) and 3.6 Zr–F (2.22 Å) bonds per nm², for the two new faces together.", "The slab is bare and stoichiometric. A learned potential (PET-OMat) chose its cut and starting positions, from which r²SCAN relaxed it, with its middle held. A reconstruction may have been missed.", "The remaining notes are on the crystal's structure and ground state.", "The gap of a halide in r²SCAN is typically 25 to 35% too narrow, by our tests.", "With spin–orbit coupling a gap in r²SCAN is usually too narrow, so it needn't be nearer the real one than the gap without."], "structure": {"cell": {"a": 7.542, "b": 11.221, "c": 5.334}, "sites": [["Pb", "4g", 0, 0.25, 0.4686], ["Zr", "4a", 0.25, 0, 0], ["F", "8m", 0, 0.0701, 0.1616], ["F", "16o", 0.1871, 0.1281, 0.7441]], "relaxed_in": "r²SCAN", "starting_structure": "a calculated one from the Materials Project", "slab": {"atoms": 80, "thickness_A": 20.3, "surface_cell": {"a": 6.76, "b": 8.61, "gamma": 72.8}}}, "values": {"surface_energy_J_per_m2": 0.4, "ionisation_energy_eV": 8.84, "electron_affinity_eV": 3.22, "ionisation_energy_hse06_eV": 9.55, "electron_affinity_hse06_eV": 2.98, "gap_at_face_eV": 5.62, "tensile_surface_stress_averaged_over_directions_N_per_m": 0.5, "outer_atoms_move_out_from_slab_middle_A": {"F": -0.04}}, "ground_state": {"method": "r²SCAN", "program": "dft", "energy_above_hull_meV_per_atom": 0, "magnetic_order": "none"}, "notes_on_the_results": {"notes": ["The values leave out spin–orbit coupling, which takes the crystal's gap from 5.62 to 5.03 eV, and can move both band edges."]}, "run_times": {"this_property": ["The learned potential PET-OMat, first guess at the structure, which DFT may not use (16 atoms): 10 s on 4 vCPUs (AMD EPYC).", "The learned potential PET-OMat, screening and relaxations of candidate slabs, 3 runs (at most 128 atoms): from 68 s (1 face) to 10 min (14 faces) on 16 vCPUs (Intel Xeon), summing to 14 min.", "r²SCAN relaxation in a fixed cell, 2 runs (cell with vacuum): 27 s (32 atoms, 9 k-points, 10 steps) and 35 s (48 atoms, 6 k-points, 9 steps) on 16 vCPUs (AMD EPYC).", "r²SCAN single point, 3 runs: from 7 s (16 atoms, 54 k-points) to 28 s (32 atoms, 12 k-points, cell with vacuum) on 4 vCPUs (Intel Xeon), summing to 46 s.", "r²SCAN single point (48 atoms, 9 k-points, cell with vacuum): 17 s on 16 vCPUs (AMD EPYC).", "r²SCAN relaxation in a fixed cell, 4 runs (cell with vacuum): from 7 s (32 atoms, 9 k-points, 6 steps) to 50 s (80 atoms, 6 k-points, 8 steps) on 16 vCPUs (AMD EPYC), summing to 1.7 min.", "r²SCAN single point, 3 runs (cell with vacuum): from 10 s (48 atoms, 4 k-points) to 28 s (80 atoms, 9 k-points) on 16 vCPUs (AMD EPYC), summing to 52 s.", "r²SCAN single point, 5 runs: from 8 s (16 atoms, 45 k-points) to 23 s (48 atoms, 9 k-points, cell with vacuum) on 4 vCPUs (AMD EPYC), summing to 94 s.", "r²SCAN single point with band energies, 3 runs (cell with vacuum): from 16 s (48 atoms, 9 k-points, bands at 13 k-points) to 54 s (80 atoms, 9 k-points, bands at 20 k-points) on 16 vCPUs (AMD EPYC), summing to 1.7 min.", "r²SCAN single point with band energies (16 atoms, 36 k-points, bands at 1 k-point): 9 s on 4 vCPUs (AMD EPYC).", "HSE06 single point with band energies (16 atoms, 36 k-points, bands at 4 k-points): 14 s on 16 vCPUs (AMD EPYC).", "HSE06 single point, 3 runs (cell with vacuum): from 21 s (32 atoms, 4 k-points) to 59 s (48 atoms, 4 k-points) on 16 vCPUs (AMD EPYC), summing to 1.9 min.", "Together these used 5.9 vCPU-hours.", "These runs were for 3 cuts of its faces together."]}}